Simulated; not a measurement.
{"formula": "PtCu4Au3", "space_group": "I4/mmm", "property": "orbital make-up of the electronic states", "method": {"name": "r²SCAN, with Löwdin's projections of the states", "program": "our DFT code", "known_error": "In our tests on 61 crystals, our DFT code and VASP agreed within 0.05 eV on a centre and 1 point on a share nine times in ten, but another choice of orbitals often changes a share by 10 to 60% of itself, and typically moves a centre by 0.1 eV, or by 0.3 for an early metal's d and 0.7 for a metal's p."}, "notes": ["Our DFT code projects the states on free atoms' orbitals, made orthogonal by Löwdin's method, and our own script averages over energy, so counts and shares are approximate.", "A shell's centre is the mean energy of the middle 80% of its filled states, over all its element's atoms, and its marks are the means around their 10% and 90% points. Its count includes its share of the bonds, so a formally empty shell has one too.", "Energies are from the Fermi level, and states are counted down to −12 eV. A shell may have gaps between its marks, so its centre is a mean and needn't be a level. Weight in a distant band can pull a mark far out, and the centre too.", "Densities of states are of both spins, and are converged to about 5%, except beside narrow peaks and in dips. Those at the Fermi level are averaged over about 0.1 eV, so beside a steep edge they take in its tail.", "These states are calculated without spin–orbit coupling, which would split Au 5d and Pt 5d."], "caution": "Some of these results are doubtful; see the notes after them.", "structure": {"cell": {"a": 3.993, "c": 14.257}, "sites": [["Pt", "2a", 0, 0, 0], ["Cu", "8g", 0, 0.5, 0.1226], ["Au", "2b", 0, 0, 0.5], ["Au", "4e", 0, 0, 0.2487]], "relaxed_in": "r²SCAN", "starting_structure": "a calculated one from the Alexandria database"}, "values": {"filled_shells": {"Pt 5d": {"electrons_per_atom": 9.3, "centre_eV": -2.99, "lower_mark_eV": -5.7, "upper_mark_eV": -1.1}, "Cu 3d": {"electrons_per_atom": 9.8, "centre_eV": -2.47, "lower_mark_eV": -4.4, "upper_mark_eV": -1.4}, "Au 5d": {"electrons_per_atom": 9.7, "centre_eV": -4.89, "lower_mark_eV": -6.5, "upper_mark_eV": -2.2}}, "states_at_the_fermi_level_per_eV_per_atom": 0.26, "mean_states_per_eV_per_atom_in_ranges_from_the_fermi_level": {"−1.5 to 0 eV": 0.76, "−0.3 to 0 eV": 0.27, "0 to 0.3 eV": 0.25, "0 to 1.5 eV": 0.27}, "shares_at_the_fermi_level_percent": {"Cu 3d": 22, "Pt 5d": 12, "Au 5d": 9, "the rest": 56}, "states_at_the_fermi_level_per_eV_per_atom_of_its_element": {"Pt 5d": 0.25, "Cu 3d": 0.11, "Au 5d": 0.065}}, "ground_state": {"method": "r²SCAN", "program": "our DFT code", "energy_above_hull_meV_per_atom": 0, "magnetic_order": "none"}, "notes_on_the_results": {"notes": ["Within 1.5 eV of the Fermi level the density of states, per eV and atom and averaged over about 0.1 eV, is highest (1.85) at the lower end of that range. Within 1.5 eV of the Fermi level it is lowest (0.25) at +0.30 eV.", "The rest of the states lies in shells that aren't named, such as most elements' outer s, or in no orbital, as between the atoms. At the Fermi level it is so large that the named shells are a poor description. Most metals' empty p shells aren't projected on, so their neighbours' counts and shares take in part of that weight."]}, "run_times": {"this_property": ["Our DFT code, r²SCAN single point with density of states (8 atoms, 9×9×9 k-mesh, 17×17×17 k-mesh for the density of states): 21 s on 16 vCPUs (AMD EPYC)."]}}